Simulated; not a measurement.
{"formula": "Rb2O", "space_group": "Fm-3m", "property": "relaxed structure and ground state", "method": {"name": "r²SCAN", "program": "dft", "in_general": "The crystal is relaxed with density functional theory in a plane-wave PAW code, using r²SCAN, a meta-GGA functional, with spin. DFT starts from a learned potential's guess (PET-MAD or PET-OMat) where that lies near the starting structure, and from the starting structure too where the guess goes far. A few collinear magnetic orders are tried wherever a moment survives, and the relaxation keeps the starting symmetry unless such an order lowers it. All this is at 0 K, for perfectly ordered crystals, without zero-point energy, spin–orbit coupling, a Hubbard U or long-range dispersion forces."}, "values": {"volume_Å3_per_atom": 25.59, "density_g_per_cm3": 4.04, "formation_energy_eV_per_atom": -1.059, "cohesive_energy_eV_per_atom": 2.5, "band_gap_eV": 1.83, "least_direct_gap_eV": 2.48, "magnetic_order": "none"}, "structure": {"cell": {"a": 6.746}, "sites": [["Rb", "8c", 0.25, 0.25, 0.25], ["O", "4a", 0, 0, 0]], "relaxed_in": "r²SCAN", "starting_structure": "a measured one from the Crystallography Open Database", "before_relaxation": {"space_group": "Fm-3m", "cell": {"a": 6.74}, "sites": [["Rb", "8c", 0.25, 0.25, 0.25], ["O", "4a", 0, 0, 0]]}}, "measured": ["Measured at an unlisted temperature: a = 6.740 Å (Wyckoff, Crystal Structures, volume 1, 1963; COD 9009067). The relaxed volume is 0.3% larger."], "notes_on_the_results": {"notes": ["Relaxed Rb₂O: space group Fm-3m, 3 atoms in the primitive cell, 25.59 Å³ per atom, 4.04 g/cm³", "Neighbours: Rb has 4 O at 2.92 Å [RbO₄ tetrahedron]. O has 8 Rb at 2.92 Å [ORb₈ cube]. The shortest Rb–Rb distance is 3.37 Å.", "Formation energy: −1.059 eV per atom, from bcc Rb (space group Im-3m) and O₂ molecules.", "Cohesive energy: 2.50 eV per atom, from free atoms. The elements' own are Rb 0.75, O 2.84.", "Magnetism: no moments survive from a start with parallel spins.", "Band gap (r²SCAN): 1.83 eV, indirect, from X to Γ. The least direct gap is 2.48 eV, at Γ."]}, "run_times": {"this_calculation": ["r²SCAN single point, 2 runs (3 atoms): 4 s (5×5×5 k-mesh, spin-polarised) and 7 s (8×8×8 k-mesh) on 4 vCPUs (Intel Xeon).", "r²SCAN relaxation (3 atoms, 5×5×5 k-mesh, 5 steps): 4 s on 4 vCPUs (Intel Xeon).", "r²SCAN single point with band energies, 2 runs (3 atoms, 5×5×5 k-mesh): 4 s (bands at 11 k-points) and 8 s (bands at 47 k-points) on 4 vCPUs (Intel Xeon).", "Together these used 1.8 vCPU-minutes."]}}